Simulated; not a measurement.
{"formula": "ZnGa2S4", "space_group": "I-42m", "property": "Bader charges", "method": {"name": "r²SCAN, with Bader's analysis of the density", "program": "our DFT code", "known_error": "In our tests on over 100 crystals, our DFT code's and VASP's mean charges of an element differed by 0.01 e in the median, and by about 0.3 e at most, in perchlorates, where our DFT code's match a calculation with all the electrons."}, "notes": ["A Bader charge is not an oxidation state: in a salt it's usually smaller, and in an alloy it also counts how the atoms share the space.", "Our own script averages the atoms' charges, and gives any maximum of the density on a bond between two like atoms of a non-metal or metalloid to those atoms.", "The remaining notes are on the crystal's structure and ground state.", "The gap in r²SCAN is typically 20 to 30% too narrow, by our tests."], "caution": "The crystal's structure or ground state is in some doubt; see the notes after the results.", "structure": {"cell": {"a": 5.192, "c": 10.801}, "sites": [["Zn", "2a", 0, 0, 0], ["Ga", "4d", 0, 0.5, 0.25], ["S", "8i", 0.2392, 0.2392, 0.377]], "relaxed_in": "r²SCAN", "starting_structure": "a calculated one from the Alexandria database"}, "values": {"mean_charges_e": {"Zn": 0.95, "Ga": 1.32, "S": -0.9}, "mean_basin_volumes_Å3": {"Zn": 13.1, "Ga": 12.5, "S": 26.9}}, "ground_state": {"method": "r²SCAN", "program": "our DFT code", "energy_above_hull_meV_per_atom": 9, "magnetic_order": "none"}, "notes_on_the_results": {"notes": ["The remaining notes are on the crystal's structure and ground state.", "The crystal lies 9 meV per atom above another structure of this formula, one from the Materials Project in space group I-4."]}, "run_times": {"this_property": ["Our DFT code, r²SCAN single point with Bader charges (7 atoms, 245 k-points): 9 s on 4 vCPUs (AMD EPYC)."]}}